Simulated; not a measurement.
{"formula": "LaCe3Ac4N8", "space_group": "R-3m", "property": "a calculation that gave no result", "of": {"calculation": "magnetocrystalline anisotropy", "settings": {"functional": "r2SCAN", "self-consistent": false}}, "method": {"name": "magnetocrystalline anisotropy, for the crystal as relaxed in r²SCAN", "program": "dft"}, "notes": ["The remaining notes are on the crystal's structure and ground state.", "r²SCAN leaves the 4f electron of trivalent Ce at the Fermi level, which can make an insulator a metal. A partly filled 4f shell has several states in r²SCAN, and a calculation can end in one that is up to 0.1 eV per atom above the lowest.", "r²SCAN can give a metal moments that are too large, or that the real one lacks, and can choose the wrong order."], "caution": "The crystal's structure or ground state is in some doubt; see the notes after the results.", "structure": {"cell": {"a": 7.501, "c": 18.507}, "sites": [["La", "3a", 0, 0, 0], ["Ce", "9e", 0.5, 0, 0], ["Ac", "3b", 0, 0, 0.5], ["Ac", "9d", 0.5, 0, 0.5], ["N", "6c", 0, 0, 0.2582], ["N", "18h", 0.1623, 0.8377, 0.591]], "relaxed_in": "r²SCAN", "starting_structure": "a calculated one from the Alexandria database"}, "ground_state": {"method": "r²SCAN", "program": "dft", "energy_above_hull_meV_per_atom": 33, "magnetic_order": "ferromagnetic", "kind_of_order_is_decided_in_this_method": false}, "notes_on_the_results": {"notes": ["The anisotropy is not settled, since the spins' response to spin–orbit coupling could not be solved.", "The remaining notes are on the crystal's structure and ground state.", "The magnetic order is undecided, since the lowest states are too close to rank with confidence."]}, "run_times": {"this_calculation": ["r²SCAN single point with force-theorem magnetic anisotropy, stopped by an error (16 atoms, 5×5×5 k-mesh, spin-polarised): 77 s on 16 vCPUs (Intel Xeon)."]}}